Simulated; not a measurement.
{"formula": "GdPdAl", "space_group": "P-62m", "property": "orbital make-up of the electronic states", "method": {"name": "r²SCAN, with Löwdin's projections of the states", "program": "our DFT code", "known_error": "In our tests on 61 crystals, our DFT code and VASP agreed within 0.05 eV on a centre and 1 point on a share nine times in ten, but another choice of orbitals often changes a share by 10 to 60% of itself, and typically moves a centre by 0.1 eV, or by 0.3 for an early metal's d and 0.7 for a metal's p."}, "notes": ["Our DFT code projects the states on free atoms' orbitals, made orthogonal by Löwdin's method, and our own script averages over energy, so counts and shares are approximate.", "A shell's centre is the mean energy of the middle 80% of its filled states, over all its element's atoms, and its marks are the means around their 10% and 90% points. Its count includes its share of the bonds, so a formally empty shell has one too.", "r²SCAN puts Gd's filled 4f states about 3 eV too high, and its empty ones too low.", "Energies are from the Fermi level, and states are counted down to −12 eV, or −17 for Gd 5d and Al 3p. A shell may have gaps between its marks, so its centre is a mean and needn't be a level. Weight in a distant band can pull a mark far out, and the centre too.", "Densities of states are of both spins, and are converged to about 5%, except beside narrow peaks and in dips. Those at the Fermi level are averaged over about 0.1 eV, so beside a steep edge they take in its tail.", "The rest of the states lies in shells that aren't named, such as most elements' outer s, or in no orbital, as between the atoms. Most metals' empty p shells aren't projected on, so their neighbours' counts and shares take in part of that weight.", "The d shell of Gd is wide enough to take in part of the neighbours' states, so its weight in the filled states and at the Fermi level can be too high.", "These states are calculated without spin–orbit coupling, which would split Gd 4f.", "The remaining notes are on the crystal's structure and ground state.", "A real form can lie above another if it is made at high pressure or temperature. DFT can also misrank two forms, as r²SCAN puts rutile above anatase, and hcp Co above bcc.", "r²SCAN can choose the wrong magnetic order in a metal."], "caution": "The crystal's structure or ground state is in some doubt; see the notes after the results.", "values": {"filled_shells": {"Gd 5d": {"electrons_per_atom": 2.1, "centre_eV": -2.38, "lower_mark_eV": -5.2, "upper_mark_eV": -0.3}, "Gd 4f": {"electrons_per_atom": 7.0, "centre_eV": -5.31, "lower_mark_eV": -5.4, "upper_mark_eV": -5.2}, "Pd 4d": {"electrons_per_atom": 9.2, "centre_eV": -3.66, "lower_mark_eV": -4.6, "upper_mark_eV": -2.7}, "Al 3p": {"electrons_per_atom": 2.2, "centre_eV": -2.54, "lower_mark_eV": -5.6, "upper_mark_eV": -0.3}}, "states_at_the_fermi_level_per_eV_per_atom": 0.55, "mean_states_per_eV_per_atom_in_ranges_from_the_fermi_level": {"−1.5 to 0 eV": 0.52, "−0.3 to 0 eV": 0.57, "0 to 0.3 eV": 0.67, "0 to 1.5 eV": 0.53}, "shares_at_the_fermi_level_percent": {"Gd 5d": 42, "Al 3p": 33, "Pd 4d": 11, "Gd 4f": 3, "the rest": 12}, "states_at_the_fermi_level_per_eV_per_atom_of_its_element": {"Gd 5d": 0.69, "Gd 4f": 0.043, "Pd 4d": 0.17, "Al 3p": 0.54}}, "structure": {"cell": {"a": 7.095, "c": 4.165}, "sites": [["Gd", "3f", 0.4177, 0, 0], ["Pd", "1a", 0, 0, 0], ["Pd", "2d", "1/3", "2/3", 0.5], ["Al", "3g", 0.768, 0, 0.5]], "relaxed_in": "r²SCAN", "starting_structure": "a calculated one from the Materials Project"}, "ground_state": {"method": "r²SCAN", "program": "our DFT code", "energy_above_hull_meV_per_atom": 11, "magnetic_order": "ferromagnetic", "kind_of_order_is_decided_in_this_method": false}, "notes_on_the_results": {"notes": ["Within 1.5 eV of the Fermi level the density of states, per eV and atom and averaged over about 0.1 eV, is highest (1.26) at the upper end of that range. Within 1.5 eV of the Fermi level it is lowest (0.30) at −1.25 eV.", "The remaining notes are on the crystal's structure and ground state.", "The crystal lies 11 meV per atom above another structure of this formula, one built by analogy with a form of TbPdAl, in space group Pnma.", "The magnetic order is undecided, since the lowest states are too close to rank with confidence."]}, "run_times": {"this_property": ["Our DFT code, r²SCAN single point with density of states (9 atoms, 324 k-points, 1,936-point k-mesh for the density of states, spin-polarised): 51 s on 16 vCPUs (AMD EPYC)."]}}